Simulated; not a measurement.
{"formula": "SmRhBi", "space_group": "Pnma", "property": "optical response and colour of a metal", "method": {"name": "r²SCAN", "program": "our DFT code", "known_error": "In our tests on 21 metals, its reflectance near 633 nm missed the measured one by 4 percentage points in the median, but by 19 to 28 in copper, TiN and AuAl₂, and in an earlier test by 38 in VN."}, "notes": ["The spectrum is that of independent particles, without local fields or spin–orbit coupling. The free electrons' damping isn't calculated, but taken as 0.1 eV. The transitions between bands are smeared by 0.1 eV, and their lifetimes, which would smooth peaks and dips, are left out.", "A reflectance is a flat surface's at normal incidence, and the colour is that of its mirror reflection in daylight. They and ε are means over polarisations. The film is free-standing and has that mean ε, and the sunlight is AM1.5G. The sphere is far smaller than the wavelength, and a value for a range is a mean over photon energy.", "The 4f electrons of Sm are held in the core, so every transition from or to them is missing.", "The lowest plasmon is taken as the first energy at which ε₁ rises through zero with an ε₂ under 2, or under 5 if that zero is sharp. The strongest peak of energy loss can lie far higher. Over 8 eV ε₁ often grazes zero, so the plasmon can be many eV wide, and another zero could have counted. Its energy hasn't been tested against measurement.", "The remaining notes are on the crystal's structure and ground state.", "A real form can lie above another if it is made at high pressure or temperature. DFT can also misrank two forms, as r²SCAN puts rutile above anatase, and hcp Co above bcc.", "Sm is calculated as trivalent, with its 4f electrons held in the core, so their moment and levels are left out. Its PAW file is pslibrary's, regenerated with an added f projector that was set by agreement with VASP.", "The ground state's values with spin–orbit coupling are our DFT code's without it, plus the changes that VASP finds in r²SCAN, since our DFT code can't add it with our PAW files that hold 4f electrons in the core."], "caution": "The crystal's structure or ground state is in some doubt; see the notes after the results.", "values": {"unscreened_plasma_energy_of_free_electrons_eV": 3.45, "least_unscreened_plasma_energy_over_polarisations_eV": 3.03, "polarisation_of_plasmon_and_onset": "along b", "lowest_plasmon_eV": 13.62, "interband_onset_eV": null, "reflectance_percent": {"450 nm": 43, "550 nm": 43, "633 nm": 43, "650 nm": 43}, "permittivity_at_633_nm": {"ε1": 6.6, "ε2": 13}, "interband_ε2": {"0.5 eV": 32, "0.75 eV": 18, "1 eV": 14, "1.25 eV": 17, "1.5 eV": 15, "2 eV": 13, "3 eV": 14, "5 eV": 8.7}, "colour_CIELAB": {"L*": 71, "a*": 1, "b*": -1, "C*": 1}, "sunlight_absorbed_by_an_opaque_piece_percent": 53, "daylight_through_a_10_nm_film_percent": 31, "width_of_hyperbolic_range_eV": 0.0, "absorption_of_a_small_sphere_in_water_um2_per_um3": {"400 to 700 nm": 13, "700 to 1350 nm": 7.2}, "mean_interband_ε2_from_800_to_2500_nm": 18}, "structure": {"cell": {"a": 7.37, "b": 4.703, "c": 8.011}, "sites": [["Sm", "4c", 0.0124, 0.25, 0.1995], ["Rh", "4c", 0.2959, 0.25, 0.9196], ["Bi", "4c", 0.1876, 0.25, 0.591]], "relaxed_in": "r²SCAN", "starting_structure": "a calculated one from the Materials Project"}, "ground_state": {"method": "r²SCAN", "program": "our DFT code", "energy_above_hull_meV_per_atom": 18, "magnetic_order_without_4f_moments": "none"}, "notes_on_the_results": {"notes": ["The free electrons' plasma energy is 3.45 eV (3.3 along a, 4.0 along b and 3.0 along c). The plasmon is given for light polarised along b, where the crystal conducts best. That polarisation's ε₁ first rises through zero at 1.34 eV, but with an ε₂ of 9.6 that is too damped to count as a plasmon. The lowest zero that is sharp, or has little loss, is the plasmon at 13.62 eV.", "For light polarised along b, the ε₂ of the transitions between bands is already over 1 at 0.3 eV, the lowest energy that is looked at, so no onset is given. A clear window, in which it stays under 1 just above the plasmon, is looked for only where the plasmon lies under 5 eV.", "At 633 nm, depending on the polarisation, it reflects 47% along a, 38% along b and 44% along c, a contrast of 9 points.", "Between 0.5 and 5 eV, a small sphere of it in water absorbs with its most prominent peak at 1.36 eV, where its cross-section for each volume is 8.8 μm² per μm³ and ε is 0.50 + 9.2i for the polarisation that absorbs most. By 5 eV that cross-section has risen further, to 53. The sphere's plasmon needs ε₁ near −3.5 and a small ε₂.", "From 4.35 eV to 5.07 eV, ε₁ is negative for one polarisation and positive for another, and that is the widest of several such stretches. But to count as hyperbolic it has to be larger in size than ε₂ in both, and no such range is 0.05 eV wide. Within that stretch it comes nearest at 4.70 eV, where ε is 1.0 + 9.3i along a, 1.3 + 11i along b and −1.2 + 10i along c.", "The remaining notes are on the crystal's structure and ground state.", "The crystal lies 18 meV per atom above another structure of this formula, one from our own calculations in space group F-43m."]}, "run_times": {"this_property": ["Our DFT code, r²SCAN single point with independent-particle optics (12 atoms, 224 k-points, 118 empty bands): 92 min on 4 vCPUs (AMD EPYC)."]}}